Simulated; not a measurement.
{"material": "amorphous SiO₂/largely crystalline HfO₂ with an oxide layer of 75% Tl and 25% Ti", "family": "dipole layers between amorphous silica and largely crystalline hafnia", "design": {"dopant": "Tl", "codopant": "Ti", "share": 25}, "added_cations_1e14_per_cm2": {"Ti": 1.81, "Tl": 5.44}, "method": "Learned potentials made this structure. NEP89 quenched the two films, and PET-MAD relaxed them, and then, with every mass set to 25 u, melted the middle of the stack at 5000 K, held it at 3200 K for 4.5 ps, cooled it to 1400 K in 9 ps and then to 100 K, and relaxed it. r²SCAN at 500 eV (PAW, Γ point, dipole correction) then relaxed it for up to 12 steps, towards 0.12 eV/Å. Atoms tagged 0 stayed where the potentials put them, and those tagged 2 moved as one body. The undoped stacks' and crystalline oxides' values were calculated beforehand in the DFT code, with the same PAW files. A threshold shift is the vacuum step of a blank, which is the same stack with a layer of HfO₂, less this stack's.", "check_against_measurements": "This method missed its check: for six elements, differences between mean shifts were 0.32 V off, where 0.25 was allowed and predicting no change gives 0.44. That supports a large change's direction, and not its size. The other quantities are unchecked. Measured with Ti alone, in other stacks: about +0.25 V for 1 nm of its oxide (Maeng et al., Applied Physics Letters 96, 082905, 2010). No measured shift was compared for Tl.", "limits": "There is no silicon channel, gate metal or fixed charge, and the layer was put at the interface by hand. The potentials have no explicit long-range electrostatics. PET-MAD's energies favour large dipoles more than r²SCAN's do, so it probably exaggerates differences between layers. The slab's free faces can set its gap. The melt's height is fixed by an assumed volume for each oxide, which the added thickness mostly repeats.", "note": "This is one small glass. Its step scatters from glass to glass by 0.6 to 1.2 V, depending on the layer, so only the mean of many is a prediction. A state's shares are as the DFT code divides it among the atoms, and another division would give other shares.", "zero_of_the_shifts": "The blank only adds HfO₂ to HfO₂, which should shift nothing, yet its vacuum step lies 0.26 ± 0.05 V from that of the stack with no layer, for an unknown cause. So the zero of these shifts is unsure by about that much, and those from the blank were mostly more negative than the measured ones.", "threshold_shift_of_all_cells_V": {"mean": -0.962, "standard_error": 0.072, "cells": 125, "mean_from_the_stack_with_no_layer": -0.69}, "r2SCAN": {"vacuum_step_hafnia_less_silica_eV": -0.238, "slab_gap_eV": 3.545, "highest_filled_state_shares": {"O": 0.67, "Si": 0.0, "Hf": 0.03, "Tl": 0.3, "Ti": 0.0}, "lowest_empty_state_shares": {"O": 0.27, "Si": 0.01, "Hf": 0.04, "Tl": 0.18, "Ti": 0.51}, "threshold_shift_V": -0.76, "largest_force_left_eV_per_angstrom": 0.085, "dopants": {"Ti": {"effective_coordination_number": 3.95, "oxygen_bond_angstrom": 1.839, "share_of_its_oxygens_on_Si": 0.12, "share_of_its_oxygens_on_Hf": 0.75}, "Tl": {"effective_coordination_number": 3.47, "oxygen_bond_angstrom": 2.639, "share_of_its_oxygens_on_Si": 0.24, "share_of_its_oxygens_on_Hf": 0.86}}, "Si_O_Si_bridges": 46, "oxygens_on_one_Si": 4, "O_O_bonds": 0}, "structure_from_the_learned_potentials": {"cell_angstrom": [10.5, 10.5, 29.0], "elements": "O O Si Si Si Si O Si O O O Si O O O O O O O O Si Si Si Si O O O O O O O Si O O O O O O Si O Si O O O Si Si Si Si O O Si Si Si O O O Si O O O O O O Si Si Si O O O O O O Hf O O O Hf O Hf O O Hf Hf O Hf O O O O Hf O Hf Hf O O O O O O O O O O O O O O O O Hf O O Hf Hf O Hf O O O O Hf Hf Hf O Hf Hf Hf Hf O O O O O O Hf O O O O Hf Hf O O Hf O Tl O O Tl O O Ti O Ti O Tl Tl Tl Tl", "tags": "010000111110011101010010010000100010011011011011111011111011000100110000112111222221222122211122112221212111111212222112121212211211222112112121111111111111111", "positions_angstrom": [[1.488, 1.186, 6.891], [3.717, 1.346, 10.043], [5.208, 3.607, 6.235], [2.001, 6.512, 8.456], [0.108, 1.765, 7.586], [2.524, 10.424, 6.665], [8.636, 2.88, 11.062], [8.218, 1.436, 11.589], [2.666, 2.388, 12.218], [3.753, 10.313, 12.258], [7.22, 1.623, 12.852], [10.142, 4.735, 7.886], [2.964, 9.984, 8.184], [9.456, 5.365, 13.85], [4.749, 9.45, 10.029], [8.426, 8.985, 13.623], [0.076, 7.246, 5.092], [7.236, 6.809, 12.927], [6.92, 10.474, 6.104], [6.014, 9.117, 12.444], [5.449, 0.636, 6.438], [6.545, 5.991, 6.377], [3.557, 3.714, 12.694], [3.738, 6.014, 6.1], [5.057, 3.62, 7.852], [6.687, 3.975, 9.914], [7.717, 6.801, 5.621], [5.443, 2.107, 5.758], [2.614, 6.814, 5.268], [1.752, 9.341, 5.733], [2.377, 6.872, 9.979], [5.653, 4.68, 8.915], [9.348, 0.839, 7.076], [1.266, 7.563, 7.46], [9.962, 9.707, 9.853], [9.539, 5.99, 7.065], [3.376, 6.123, 7.685], [4.085, 7.545, 11.726], [8.221, 4.222, 10.324], [9.103, 8.836, 6.206], [4.64, 9.086, 11.612], [0.207, 1.639, 9.229], [10.342, 3.314, 7.105], [7.614, 0.451, 10.444], [6.313, 2.895, 13.409], [9.23, 7.217, 6.021], [2.965, 0.996, 11.45], [7.436, 8.352, 12.498], [4.676, 5.511, 9.915], [9.09, 4.431, 9.026], [0.14, 0.544, 10.452], [4.172, 0.146, 9.063], [3.607, 6.238, 10.868], [10.288, 7.465, 15.325], [8.566, 5.405, 11.353], [7.224, 4.208, 13.315], [8.134, 5.457, 12.934], [7.96, 9.428, 8.301], [1.584, 0.263, 11.064], [7.999, 8.416, 10.942], [6.523, 4.466, 5.809], [3.907, 4.44, 5.672], [3.986, 0.092, 5.918], [8.326, 9.583, 9.862], [1.427, 7.761, 5.843], [8.323, 10.082, 6.874], [5.063, 3.17, 12.394], [3.091, 5.046, 11.848], [5.176, 6.732, 5.91], [1.083, 5.178, 8.496], [6.45, 5.825, 8.028], [5.37, 0.556, 8.057], [7.642, 7.048, 19.838], [5.827, 2.72, 14.926], [7.519, 4.306, 22.086], [6.239, 8.707, 16.351], [9.608, 5.457, 16.042], [0.79, 3.734, 19.369], [7.52, 8.087, 23.465], [0.524, 6.841, 21.884], [4.02, 4.312, 22.096], [5.77, 5.423, 22.369], [4.018, 8.09, 23.471], [7.423, 8.927, 19.273], [5.77, 0.179, 22.378], [0.52, 4.311, 22.095], [9.269, 1.541, 23.858], [0.338, 5.77, 17.693], [2.268, 1.546, 23.865], [4.019, 2.842, 23.489], [5.77, 1.543, 23.855], [0.404, 5.742, 19.63], [7.443, 1.244, 19.732], [8.963, 5.311, 20.21], [2.27, 9.238, 23.902], [2.269, 3.991, 23.908], [6.172, 2.771, 19.464], [5.006, 5.882, 15.339], [9.266, 3.987, 23.907], [0.522, 9.565, 22.085], [4.012, 1.593, 21.902], [7.686, 6.2, 18.086], [2.268, 6.796, 23.849], [5.678, 4.653, 17.588], [7.518, 1.589, 21.9], [9.27, 0.272, 20.187], [0.794, 1.916, 17.604], [4.153, 0.217, 18.173], [0.561, 10.078, 18.635], [1.64, 3.772, 17.431], [5.078, 7.432, 18.364], [4.008, 6.841, 21.885], [4.179, 5.347, 19.098], [0.521, 8.088, 23.47], [5.772, 9.234, 23.897], [2.27, 0.184, 22.383], [7.52, 9.561, 22.079], [2.385, 5.813, 20.123], [0.641, 4.196, 15.734], [4.018, 9.566, 22.086], [5.814, 9.546, 18.081], [0.519, 2.842, 23.49], [4.125, 1.62, 19.694], [9.271, 6.791, 23.837], [0.377, 1.635, 19.516], [9.27, 5.422, 22.369], [2.269, 5.428, 22.374], [7.506, 4.178, 18.706], [3.572, 3.463, 19.231], [5.773, 3.988, 23.908], [9.049, 9.261, 16.947], [3.152, 2.703, 16.595], [5.768, 6.794, 23.836], [0.521, 1.593, 21.903], [7.519, 2.84, 23.486], [7.086, 0.602, 17.876], [2.266, 0.916, 20.19], [9.268, 9.232, 23.895], [3.149, 5.275, 17.298], [6.147, 6.697, 16.707], [9.271, 0.178, 22.378], [6.03, 5.547, 20.154], [7.518, 6.835, 21.881], [4.522, 3.958, 15.926], [3.303, 4.038, 14.22], [2.55, 8.718, 19.495], [9.716, 7.661, 19.502], [8.824, 2.633, 19.215], [2.278, 0.339, 16.395], [5.666, 0.274, 20.278], [7.905, 6.719, 15.626], [8.745, 8.333, 15.415], [9.74, 0.863, 11.8], [9.478, 9.314, 18.747], [8.411, 4.06, 16.873], [2.757, 6.893, 15.361], [8.422, 1.589, 16.073], [0.398, 7.324, 12.818], [0.433, 2.718, 13.917]]}, "structure_after_r2SCAN": {"cell_angstrom": [10.5, 10.5, 29.0], "elements": "O O Si Si Si Si O Si O O O Si O O O O O O O O Si Si Si Si O O O O O O O Si O O O O O O Si O Si O O O Si Si Si Si O O Si Si Si O O O Si O O O O O O Si Si Si O O O O O O Hf O O O Hf O Hf O O Hf Hf O Hf O O O O Hf O Hf Hf O O O O O O O O O O O O O O O O Hf O O Hf Hf O Hf O O O O Hf Hf Hf O Hf Hf Hf Hf O O O O O O Hf O O O O Hf Hf O O Hf O Tl O O Tl O O Ti O Ti O Tl Tl Tl Tl", "tags": "010000111110011101010010010000100010011011011011111011111011000100110000112111222221222122211122112221212111111212222112121212211211222112112121111111111111111", "positions_angstrom": [[1.488, 1.186, 6.891], [3.724, 1.35, 10.039], [5.208, 3.607, 6.235], [2.001, 6.512, 8.456], [0.108, 1.765, 7.586], [2.524, 10.424, 6.665], [8.629, 2.879, 11.041], [8.201, 1.453, 11.611], [2.773, 2.4, 12.252], [3.728, 10.303, 12.242], [7.193, 1.676, 12.858], [10.142, 4.735, 7.886], [2.964, 9.984, 8.184], [9.491, 5.622, 13.808], [4.745, 9.447, 10.018], [8.421, 9.032, 13.514], [0.076, 7.246, 5.092], [7.171, 6.825, 12.856], [6.92, 10.474, 6.104], [5.994, 9.146, 12.427], [5.449, 0.636, 6.438], [6.545, 5.991, 6.377], [3.6, 3.771, 12.695], [3.738, 6.014, 6.1], [5.057, 3.62, 7.852], [6.689, 3.979, 9.907], [7.717, 6.801, 5.621], [5.443, 2.107, 5.758], [2.614, 6.814, 5.268], [1.752, 9.341, 5.733], [2.38, 6.887, 9.967], [5.653, 4.68, 8.915], [9.348, 0.839, 7.076], [1.266, 7.563, 7.46], [9.949, 9.739, 9.876], [9.539, 5.99, 7.065], [3.376, 6.123, 7.685], [4.086, 7.546, 11.717], [8.222, 4.229, 10.318], [9.103, 8.836, 6.206], [4.624, 9.089, 11.6], [0.19, 1.657, 9.226], [10.342, 3.314, 7.105], [7.606, 0.461, 10.462], [6.362, 2.992, 13.435], [9.23, 7.217, 6.021], [2.976, 1.017, 11.454], [7.404, 8.366, 12.442], [4.678, 5.524, 9.898], [9.079, 4.431, 9.011], [0.117, 0.586, 10.474], [4.172, 0.146, 9.063], [3.605, 6.247, 10.854], [10.234, 7.708, 15.353], [8.583, 5.419, 11.328], [7.392, 4.223, 13.37], [8.164, 5.546, 12.904], [7.96, 9.428, 8.301], [1.57, 0.334, 11.071], [7.947, 8.406, 10.884], [6.523, 4.466, 5.809], [3.907, 4.44, 5.672], [3.986, 0.092, 5.918], [8.316, 9.603, 9.862], [1.427, 7.761, 5.843], [8.323, 10.082, 6.874], [5.143, 3.346, 12.406], [3.074, 5.046, 11.803], [5.176, 6.732, 5.91], [1.083, 5.178, 8.496], [6.45, 5.825, 8.028], [5.37, 0.556, 8.057], [7.551, 7.295, 19.768], [5.824, 2.858, 14.937], [7.429, 4.558, 22.01], [6.203, 8.907, 16.251], [9.588, 5.681, 16.026], [0.713, 3.956, 19.321], [7.43, 8.338, 23.389], [0.435, 7.092, 21.807], [3.93, 4.563, 22.019], [5.68, 5.674, 22.293], [3.928, 8.341, 23.394], [7.325, 9.167, 19.196], [5.68, 0.43, 22.301], [0.43, 4.562, 22.019], [9.179, 1.793, 23.781], [0.307, 5.989, 17.65], [2.179, 1.797, 23.789], [3.929, 3.093, 23.413], [5.68, 1.795, 23.779], [0.327, 5.964, 19.587], [7.35, 1.466, 19.656], [8.866, 5.545, 20.132], [2.18, 9.49, 23.826], [2.18, 4.242, 23.832], [6.1, 3.009, 19.401], [4.996, 6.034, 15.253], [9.176, 4.238, 23.831], [0.432, 9.816, 22.009], [3.922, 1.844, 21.826], [7.608, 6.439, 18.021], [2.178, 7.047, 23.772], [5.633, 4.869, 17.536], [7.428, 1.84, 21.824], [9.178, 0.501, 20.118], [0.762, 2.137, 17.558], [4.074, 0.438, 18.087], [0.454, 10.318, 18.57], [1.599, 3.986, 17.404], [5.004, 7.656, 18.266], [3.918, 7.092, 21.808], [4.102, 5.602, 19.029], [0.432, 8.34, 23.394], [5.682, 9.486, 23.821], [2.18, 0.436, 22.306], [7.43, 9.812, 22.002], [2.307, 6.041, 20.04], [0.586, 4.38, 15.692], [3.928, 9.817, 22.009], [5.748, 9.779, 17.963], [0.43, 3.093, 23.413], [4.034, 1.853, 19.615], [9.181, 7.043, 23.761], [0.284, 1.866, 19.459], [9.18, 5.673, 22.293], [2.179, 5.68, 22.298], [7.445, 4.41, 18.676], [3.487, 3.705, 19.154], [5.683, 4.239, 23.832], [8.942, 9.512, 16.885], [3.138, 2.902, 16.592], [5.678, 7.046, 23.759], [0.431, 1.845, 21.826], [7.43, 3.091, 23.409], [7.011, 0.843, 17.783], [2.188, 1.129, 20.114], [9.178, 9.483, 23.819], [3.11, 5.489, 17.203], [6.092, 6.906, 16.634], [9.181, 0.43, 22.302], [5.949, 5.785, 20.077], [7.428, 7.086, 21.805], [4.523, 4.123, 15.91], [3.298, 4.149, 14.199], [2.47, 9.017, 19.352], [9.621, 7.889, 19.425], [8.754, 2.849, 19.142], [2.246, 0.632, 16.254], [5.576, 0.516, 20.195], [7.864, 6.905, 15.563], [8.67, 8.535, 15.384], [9.724, 0.885, 11.828], [9.381, 9.543, 18.685], [8.371, 4.306, 16.837], [2.733, 6.918, 15.159], [8.548, 1.85, 16.09], [0.358, 7.737, 12.868], [0.34, 3.266, 13.62]]}, "run_times": ["melt and quench of 2 cells with the learned potential PET-MAD, 64 runs (159 atoms): 1,997 to 5,311 s each on 4 vCPUs (AMD EPYC, Intel Xeon).", "r²SCAN relaxation, 125 runs (159 atoms): 112 to 1,273 s each on 16 vCPUs (AMD EPYC, Intel Xeon).", "HSE06 single point, 4 runs (159 atoms): 459 to 720 s each on 16 vCPUs (AMD EPYC)."]}